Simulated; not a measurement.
{"formula": "Cs3CdCl5", "space_group": "I4/mcm", "property": "lattice thermal conductivity", "of": {"temperature_K": 300}, "method": {"name": "the phonons' Boltzmann equation with three-phonon, four-phonon and isotope scattering, and wave-like tunnelling between branches, on forces from r²SCAN+rVV10", "program": "The DFT code, phono3py 4.13 and FourPhonon 1.3, with our own scripts for the force constants", "known_error": "In our tests near 300 K, some in PBEsol, crystals that were too anharmonic for this method or had imaginary modes came out at 0.3 to 4 times the measured value."}, "notes": ["The crystal is taken as perfectly ordered, and any mixing of its elements on one kind of site, as in a solid solution, would usually lower the conductivity, and greatly if their masses differ widely.", "An element's sites are numbered in the order in which the structure lists them.", "Wavevectors q are in the reciprocal axes of the conventional cell.", "The remaining notes are on the crystal's structure and ground state.", "The gap of a halide in r²SCAN+rVV10 is typically 25 to 35% too narrow, by our tests."], "caution": "Some of these results are doubtful; see the notes after them.", "values": {"conductivity_W_per_m_K": null}, "structure": {"cell": {"a": 9.035, "c": 15.183}, "sites": [["Cs", "4a", 0, 0, 0.25], ["Cs", "8h", 0.156, 0.656, 0], ["Cd", "4b", 0, 0.5, 0.25], ["Cl", "4c", 0, 0, 0], ["Cl", "16l", 0.1532, 0.6532, 0.3479]], "relaxed_in": "r²SCAN+rVV10", "starting_structure": "a calculated one from the Materials Cloud three-dimensional crystals database, as copied in the data set Massive Atomic Diversity"}, "ground_state": {"method": "r²SCAN+rVV10", "program": "dft", "energy_above_hull_meV_per_atom": 28, "magnetic_order": "none"}, "notes_on_the_results": {"notes": ["The conductivity isn't settled, since in displacements as large as thermal motion's at 300 K the cubic forces are 33.4% of the harmonic ones, and we trust force constants of the lattice at rest only up to 30%. The fitted force constants give no imaginary phonon.", "Its phonons' widths are on average 18.6% of their frequencies, counting none as over 100%, where we trust this perturbation theory only up to 8%. Without four-phonon scattering, whose calculated rates are unsure once they are so high, the mean width would be 9.9%. The solution itself came to 0.29 W/(m K), as a mean over directions. That and the figures below may be far off, and count as no values. In our tests, crystals that were too anharmonic mostly came out at 0.4 to 0.9 times their measured conductivities, but CuI at 4 times. The force constants were fitted to the forces in 66 randomly displaced supercells, with Born charges found by perturbation theory with r²SCAN.", "By direction, the solution came to 0.28 W/(m K) in the plane of a and b, and 0.30 along c.", "The heat capacity is 1.17 MJ/(m³ K). In displacements as large as classical thermal motion's, the cubic forces are 33% of the harmonic ones. The strongest bonds set that figure, which says little of a loosely held atom. Over all the modes, most of which carry little heat, the phonons' widths are on average 18.6% of their frequencies, and would be 9.9% without four-phonon scattering. Four-phonon collisions make 24% of the scattering of those that carry the heat.", "Half of the heat is carried by phonons below 19 cm⁻¹, and nine tenths below 73, in a spectrum that reaches 288 and whose widest gap runs from 145 to 262. Half is carried by free paths of over 6.3 nm, in modes that hold 0.47% of the heat capacity. Half is carried by phonons that are faster than 1.5 km/s, and half by those that live longer than 4.4 ps. These medians follow whichever modes still carry the heat, so more scattering can raise them.", "By frequency, in steps of 10 cm⁻¹ from zero, the shares of the heat are 17, 40, 15, 6, 6, 2, 3, 4, 2 and 1%, with 5% above 100. By branch, counted from the lowest at each wavevector, the first 6 carry 24, 27, 20, 2, 1 and 2%, and the other 48 together 23%.", "These are the 8 modes with the largest shares of the heat on this mesh of 490 wavevectors, each with its number of equivalent wavevectors, its frequency, speed and lifetime, and their joint share: branch 3 at q = (1/7, 0, 0), ×4, 13 cm⁻¹, 2.5 km/s, 12 ps, 5.4%; branch 2 at q = (1/7, 0, 0), ×4, 9 cm⁻¹, 1.7 km/s, 20 ps, 4.6%; branch 3 at q = (1/7, 0, 1/5), ×8, 19 cm⁻¹, 2.6 km/s, 5.5 ps, 4.5%; branch 1 at q = (1/7, 0, 0), ×4, 8 cm⁻¹, 1.6 km/s, 23 ps, 4.4%; branch 2 at q = (1/7, 0, 1/5), ×8, 11 cm⁻¹, 1.6 km/s, 13 ps, 4.3%; branch 3 at q = (0, 0, 1/5), ×2, 11 cm⁻¹, 2.5 km/s, 15 ps, 2.8%; branch 2 at q = (0, 0, 1/5), ×2, 8 cm⁻¹, 1.7 km/s, 30 ps, 2.6%; branch 1 at q = (0, 0, 1/5), ×2, 8 cm⁻¹, 1.7 km/s, 30 ps, 2.6%. The modes nearest Γ also stand for the longer waves that the mesh misses, so their shares, and those of the lowest frequencies, depend on the mesh. The four-phonon rates are sampled at random, so the lifetime and share of a mode that is scattered mostly that way can be far off.", "It would be 23% higher without four-phonon scattering, the same with one isotope of each element, and the same by relaxation times, which treat every collision as resisting the flow. Tunnelling between modes gives 51% of it, or 0.15 W/(m K), which is left out of the shares of the heat above. Our own correction for the longest sound waves, which phono3py's mesh samples poorly, gives 8% of the conductivity. In grains of 100 nm, whose walls scatter every phonon, it is 0.27 W/(m K), or 93% as much. That includes 0.15 W/(m K) of tunnelling, which was calculated again with the walls' scattering added to the modes' widths. Of the heat in those grains, tunnelling aside, half is carried below 19 cm⁻¹ and nine tenths below 77, and the lowest three branches carry 66%. With tunnelling, the conductivity within such a grain is 0.27 W/(m K) along a, 0.27 along b and 0.28 along c. Tunnelling isn't calculated again for the mean values without four-phonon scattering and with one isotope of each element, but is held at 0.15 W/(m K).", "By the fitted force constants, the lowest optical mode at Γ is 25 cm⁻¹, with 40% of its kinetic energy on Cs (37% on Cs2), 39% on Cd and 21% on Cl (21% on Cl2); and the lowest mode of the waves that double the cell, at q = (1/2, 1/2, 0), is 16 cm⁻¹, with 36% of its kinetic energy on Cs (36% on Cs2), 34% on Cl (24% on Cl2) and 30% on Cd. Under 40 cm⁻¹ the fit can be off by tens of cm⁻¹, and can hide a weak instability. A mode can be low because its atoms are heavy, so these shares needn't show which atom is held most loosely.", "At 300 K its phonons are strongly damped. Heat then also shifts their frequencies, which is left out, and can change the value by a third or more.", "A separate calculation of its harmonic spectrum, by frozen waves, found no imaginary mode at its own wavevectors."]}, "run_times": {"this_property": ["Drawing of randomly displaced supercells: 2 s on 4 vCPUs (AMD EPYC).", "r²SCAN+rVV10 single point, 70 runs: from 8 s (54 atoms, 2 k-points) to 38 s (90 atoms, 4 k-points) on 16 vCPUs (AMD EPYC), summing to 18 min.", "r²SCAN DFPT permittivity and Born charges with their ground state (18 atoms, 16 k-points, further k-points of its own for the field's response): 16 s on 16 vCPUs (AMD EPYC).", "phono3py and FourPhonon, phonon Boltzmann transport with three-phonon scattering and randomly sampled four-phonon processes, after a fit of force constants to given forces (18 atoms, 490 three-phonon q-points): 3.5 min on 16 vCPUs (Intel Xeon).", "Together these used 5.7 vCPU-hours."]}}